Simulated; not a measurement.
{"formula": "Nb2SiTe4", "space_group": "P2_1/c", "property": "point defect", "of": {"defect": "N on Te's site", "site": ["Te", "4e", 0.3845, 0.5176, 0.6188]}, "method": {"name": "r²SCAN+rVV10 supercell at one k-point, searched from several starting structures in PBEsol, corrected for its size, and set against HSE06's band edges", "program": "VASP 6.6.1, with our DFT code for the band edges and the permittivity, and pydefect 0.10.1 for the correction", "known_error": "Twenty-four acceptors' levels were 0.26 eV from measured ones on average, and mostly too deep; formation energies were 0.5 eV off for Schottky and Frenkel pairs, nearly all in halides, and a like calculation of neutral oxygen vacancies was 0.8 eV off."}, "notes": ["N₂ is taken as no richer than at 1000 K and 1 bar, and all else is at 0 K.", "Only the nearest neighbours are listed, so longer bonds may be left out."], "caution": "Some of these results are doubtful; see the notes after them.", "values": {"host_band_gap_eV": 0.38, "stable_charges": [0, -1], "transition_levels": [{"charges": "0/-1", "above_valence_band_eV": 0.24, "below_conduction_band_eV": 0.14}], "formation_energy_with_fermi_level_at_valence_band_top_eV": {"+1": 3.05, "0": 2.99, "-1": 3.23}, "formation_energy_with_fermi_level_in_mid_gap_eV": 2.99, "growth_for_these_energies": {"favours_the_defect": "most", "chemical_potentials_from_elements_at_0_K_eV": {"N": -1.86, "Te": -0.23}, "in_equilibrium_with": ["solid Nb₃SiTe₆ from the Materials Project", "solid Si₃N₄ from the Materials Project", "solid Nb₄SiTe₄ from the Materials Project"]}, "unpaired_electrons": {"0": 1, "-1": 0}}, "structure": {"cell": {"a": 6.36, "b": 7.924, "c": 15.003, "beta": 106.88}, "sites": [["Nb", "4e", 0.1466, 0.0367, 0.2497], ["Nb", "4e", 0.3536, 0.7124, 0.2501], ["Si", "4e", 0.2499, 0.1255, 0.7503], ["Te", "4e", 0.0631, 0.2347, 0.881], ["Te", "4e", 0.1156, 0.733, 0.8808], ["Te", "4e", 0.3845, 0.5176, 0.6188], ["Te", "4e", 0.4362, 0.017, 0.6193]], "relaxed_in": "r²SCAN+rVV10", "starting_structure": "a calculated one from the Materials Project"}, "ground_state": {"method": "r²SCAN+rVV10", "program": "our DFT code", "energy_above_hull_meV_per_atom": 0, "magnetic_order": "none"}, "notes_on_the_results": {"notes": ["Charges from +1 to −1 were calculated, in a supercell of 56 atoms whose images lie 10.2 Å apart. There, at one mean-value k-point, away from Γ, VASP relaxed ten defect structures with PBEsol, and then, with r²SCAN+rVV10, the best at each charge that the defect held. A relaxation stops, often at its first step in the second functional, once it is predicted to gain under 4 meV more in the first or 8 meV in the second, and that gain is counted. One that runs out of steps may have up to 50 meV left. The size correction (after Kumagai and Oba) uses a static permittivity of 9 to 23 by axis, from our DFT code's perturbation theory with r²SCAN. That functional gives this crystal a direct gap of only 0.41 eV, so the permittivity is a rough one, from a coarse k-mesh that avoids the points of high symmetry. Of three sites it is on the one that is lowest at a charge of −1, by 0.02 and 0.04 eV in PBEsol. Its other charges were started only there, and on another site its levels may differ. Of the four sites that Te has, only three were calculated.", "Aligned by the mean electrostatic potential, HSE06's valence-band top lies 0.13 eV below r²SCAN+rVV10's, and its conduction-band bottom 0.06 eV above r²SCAN+rVV10's, whose gap is 0.19 eV with the supercell's settings. These values leave out spin–orbit coupling, which hardly changes the ground state's gap. Unless it is said below, a deep level stays put while those edges move, so its depth changes by that edge's shift.", "No positive state was found to be stable in the gap (though the crossing (+1/0) lies only 0.06 eV inside the valence band).", "At a charge of −1, it has 1 Si at 1.83 Å and 3 Nb at 2.20 to 2.30 Å, where Te had 1 Si at 2.71 Å and 3 Nb at 2.84 to 2.95 Å, and lies 1.0 Å off the site. At a charge of 0, with one unpaired electron and 51% of the atoms' spin on two Nb and one N, it has 1 Si at 1.84 Å and 3 Nb at 2.17 to 2.28 Å, where Te had 1 Si at 2.71 Å and 3 Nb at 2.84 to 2.95 Å, and lies 1.0 Å off the site.", "The remaining notes are on the crystal's structure and ground state.", "The ground state's band edges weren't searched for again with spin–orbit coupling, so its gap with that may be too wide.", "In r²SCAN+rVV10, a gap as narrow as this crystal's is often half the real one, or less."]}, "run_times": {"this_property": ["Our DFT code, r²SCAN single point (28 atoms, 18 k-points): 20 s on 4 vCPUs (AMD EPYC).", "Our DFT code, r²SCAN single point (28 atoms, 60 k-points): 23 s on 16 vCPUs (AMD EPYC).", "Our DFT code, r²SCAN single point with band energies, 2 runs (28 atoms, 36 k-points): 29 s (bands at 26 k-points) and 50 s (bands at 92 k-points) on 16 vCPUs (AMD EPYC).", "Our DFT code, HSE06 single point with band energies, 3 runs (28 atoms, 16 k-points): from 5.5 min (bands at 3 k-points) to 8.8 min (bands at 9 k-points) on 32 vCPUs (AMD EPYC), summing to 23 min.", "Our DFT code, HSE06 single point (28 atoms, 16 k-points): 3.8 min on 32 vCPUs (AMD EPYC).", "Our DFT code, r²SCAN single point with band energies (28 atoms, 30 k-points, bands at 4 k-points): 14 s on 16 vCPUs (AMD EPYC).", "Our DFT code, r²SCAN DFPT permittivity and Born charges with their ground state (28 atoms, 18 k-points): 17 min on 16 vCPUs (AMD EPYC).", "Our DFT code, r²SCAN DFPT Γ-point phonons with their ground state (28 atoms, 18 k-points): 2.8 h on 16 vCPUs (AMD EPYC).", "pydefect, finite-size charge corrections, 10 runs: 2 to 4 s each on 4 vCPUs, summing to 27 s.", "Its runs, timed or not, include those on the perfect crystal, and any on an element, but not those behind its hull of competing phases."]}}